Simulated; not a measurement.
{"formula": "Cs3In2Cl9", "space_group": "R-3c", "property": "vacancy", "of": {"defect": "Cl vacancy", "site": ["Cl", "36f", 0.0036, 0.1733, 0.4117], "charge": 0}, "method": {"name": "r²SCAN+rVV10 supercell, relaxed in a fixed cell", "program": "dft", "known_error": "In 25 pure metals the vacancy's energy was 0.3 eV from the measured one on average and up to 1.1 eV off, and five vacancies other than O's in compounds with a gap were 0.2 to 1.1 eV too low; no alloy or metallic compound was checked, and of magnetic compounds only two oxides, whose O vacancies were 0.3 and 0.9 eV too high."}, "notes": ["It is in a supercell of 84 atoms that repeats every 12.6 Å.", "In the compound the chemical potential of Cl is at most its element's, and wherever it is lower, the vacancy costs less by as much.", "Only the neutral defect was calculated, though in a crystal with a gap a charged one may cost less.", "An element's sites are numbered in the order in which the structure lists them.", "The remaining notes are on the crystal's structure and ground state.", "The gap of a halide in r²SCAN+rVV10 is typically 25 to 35% too narrow, by our tests."], "values": {"formation_energy_with_its_atom_put_in_its_element_eV": 3.17, "the_same_with_no_atom_moved_eV": 3.43, "element_as": "Cl₂ molecules", "change_of_net_moment_muB": 1.0}, "structure": {"cell": {"a": 12.637, "c": 18.01}, "sites": [["Cs", "18e", 0.3398, 0, 0.25], ["In", "12c", 0, 0, 0.1505], ["Cl", "18e", 0.8456, 0, 0.25], ["Cl", "36f", 0.0036, 0.1733, 0.4117]], "relaxed_in": "r²SCAN+rVV10", "starting_structure": "a measured one from the Crystallography Open Database"}, "ground_state": {"method": "r²SCAN+rVV10", "program": "dft", "energy_above_hull_meV_per_atom": 0, "magnetic_order": "none"}, "notes_on_the_results": {"notes": ["Of the sites that DFT relaxed, the cheapest is Cl2.", "Relaxing moves the nearest atom, In, by 0.08 Å inwards.", "The crystal's gap in r²SCAN+rVV10 is 4.10 eV, and the vacancy leaves 1.0 electrons in it, about 2.2 eV above the valence band, and 1.0 empty states in it, about 3.3 eV above the valence band.", "A learned potential (PET-OMat) gave DFT its first guesses, and found no other low minimum by pushing the atoms around this vacancy. Also relaxed: Cl1, 0.36 eV higher (its largest move is Cl's 0.33 Å, its shortest new contact is In–In at 3.16 Å and its highest filled level lies about 2.3 eV above the valence band)."]}, "run_times": {"this_property": ["The learned potential PET-OMat, relaxations of a supercell with a vacancy (83 atoms, 2 defect positions): 48 s on 16 vCPUs (Intel Xeon).", "r²SCAN+rVV10 relaxation in a fixed cell, 7 runs (4 k-points): from 43 s (83 atoms, 9 steps) to 91 s (83 atoms, spin-polarised, 4 steps) on 16 vCPUs, summing to 7.0 min.", "r²SCAN+rVV10 single point, 9 runs (83 atoms, spin-polarised): from 22 s (4 k-points) to 1.8 min (9 k-points) on 16 vCPUs, summing to 9.8 min.", "r²SCAN+rVV10 single point, 2 runs (28 atoms): 26 s (12 k-points) and 31 s (27 k-points) on 4 vCPUs (Intel Xeon).", "Together these used 4.7 vCPU-hours.", "Its runs, timed or not, include those on the perfect crystal, but not any shared ones behind its element's energy."]}}